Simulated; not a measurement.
{"material": "amorphous SiO₂/largely crystalline HfO₂ with an oxide layer of 50% Ce and 50% Gd, at 10.9×10¹⁴ cations/cm²", "family": "thinner and thicker dipole layers between amorphous silica and largely crystalline hafnia", "design": {"dopant": "Ce", "codopant": "Gd", "share": 50, "cations": 12}, "added_cations_1e14_per_cm2": {"Ce": 5.44, "Gd": 5.44}, "method": "Learned potentials made this structure. NEP89 quenched the two films, and PET-MAD relaxed them, and then, with every mass set to 25 u, melted the middle of the stack at 5000 K, held it at 3200 K for 4.5 ps, cooled it to 1400 K in 9 ps and then to 100 K, and relaxed it. r²SCAN in VASP at 420 eV (PAW, Γ point, dipole correction) then relaxed it for up to 12 steps, towards 0.12 eV/Å. Atoms tagged 0 stayed where the potentials put them, and those tagged 2 moved as one body. A threshold shift is the vacuum step of a blank, which is the same stack with a layer of HfO₂, less this stack's. The learned potential is poor for open 4f shells, so it melted Y in place of Gd, and only the DFT relaxation tells the two apart. There Gd is trivalent, with its 4f electrons held in the core, so their levels are left out of the gap. Our DFT code has no PAW file of Eu, Gd or Yb with 4f in the core, so VASP calculated these cells. The undoped ones are our DFT code's. The blank's layer has as many cations as this one. What HSE06 adds to the blank is taken from a blank with eight. No cell was tested for whether bonds still join the silica to the hafnia.", "check_against_measurements": "At this dose the method failed its check. With La, Al and Y, mean shifts from the blank were 0.37 V off, where predicting no shift gives 0.29, though the three came out in the measured order. From the stack with no layer, which wasn't the check's zero, they were 0.20 V off. The measured values were interpolated or scaled from other doses, and the other elements and quantities are unchecked at this one. No measured shift was compared for Ce. Measured with Gd alone, in other stacks: about −0.35 V from a cap of unknown dose, though +0.11 V without the gate's silicon overlayer (Caraveo-Frescas et al., Applied Physics Letters, 2012).", "limits": "There is no silicon channel, gate metal or fixed charge, and the layer was put at the interface by hand. The potentials have no explicit long-range electrostatics. PET-MAD's energies favour large dipoles more than r²SCAN's do, so it probably exaggerates differences between layers. The slab's free faces can set its gap. The melt's height is fixed by an assumed volume for each oxide, which the added thickness mostly repeats.", "note": "This is one small glass. Its step scatters from glass to glass by 0.6 to 1.2 V, depending on the layer, so only the mean of many is a prediction. A state's shares are of its weight inside VASP's PAW spheres, and another division would give other shares.", "zero_of_the_shifts": "The blank only adds HfO₂ to HfO₂, which should shift nothing, yet its vacuum step lies 0.41 ± 0.05 V from that of the stack with no layer, for an unknown cause. So the zero of these shifts is unsure by about that much, and those from the blank were mostly more negative than the measured ones.", "threshold_shift_of_all_cells_V": {"mean": -0.702, "standard_error": 0.07, "cells": 125, "mean_from_the_stack_with_no_layer": -0.285}, "r2SCAN": {"vacuum_step_hafnia_less_silica_eV": -0.945, "slab_gap_eV": 1.194, "highest_filled_state_shares": {"Si": 0.0, "O": 0.9, "Hf": 0.06, "Gd": 0.03, "Ce": 0.01}, "lowest_empty_state_shares": {"Si": 0.0, "O": 0.01, "Hf": 0.0, "Gd": 0.0, "Ce": 0.99}, "threshold_shift_V": -1.131, "largest_force_left_eV_per_angstrom": 0.155, "dopants": {"Ce": {"effective_coordination_number": 4.7, "oxygen_bond_angstrom": 2.219, "share_of_its_oxygens_on_Si": 0.5, "share_of_its_oxygens_on_Hf": 0.21}, "Gd": {"effective_coordination_number": 6.03, "oxygen_bond_angstrom": 2.307, "share_of_its_oxygens_on_Si": 0.45, "share_of_its_oxygens_on_Hf": 0.55}}, "Si_O_Si_bridges": 37, "oxygens_on_one_Si": 22, "O_O_bonds": 0}, "structure_from_the_learned_potentials": {"cell_angstrom": [10.5, 10.5, 31.0], "elements": "Si Si Si O O Si O Si O O O O O Si O Si O Si O O O Si O O Si O O O O O Si Si Si O Si Si O Si O O O O Si O Si O O O O O Si Si O O O Si Si O O O Si O O Si O O O O O O O O Hf O O O Hf O O O O O O O O O O O Hf Hf O O O O Hf O Hf Hf Hf Hf Hf O O O O Hf O Hf O Hf Hf O O O O Hf O O Hf O Hf Hf Hf O O Hf Hf O Hf Hf O O O O Hf O O O O O O O O O O O O Gd O Ce Gd O O O Gd O O O O O O Gd Ce Ce O Gd Ce O O O O Gd O O O Ce Ce", "tags": "100000100111101010100010000011111100110000011010001111111110111101101000122212212212222111111221112121211212122211211122211221112212212111221221111111111111111111111111111111111", "positions_angstrom": [[3.284, 5.078, 16.834], [4.351, 6.326, 8.962], [2.448, 8.462, 8.114], [2.838, 4.144, 6.273], [7.627, 9.33, 5.416], [5.653, 1.527, 7.863], [4.838, 0.993, 9.14], [7.677, 0.293, 6.11], [6.146, 0.677, 6.544], [4.938, 7.926, 18.023], [2.652, 9.968, 19.856], [3.86, 6.25, 10.506], [5.888, 10.078, 12.844], [7.079, 5.138, 6.216], [0.758, 8.634, 12.531], [1.261, 4.443, 6.523], [1.89, 0.995, 9.672], [0.442, 7.311, 6.464], [3.774, 1.162, 13.549], [1.574, 8.473, 6.73], [0.241, 3.421, 5.722], [9.214, 2.897, 6.038], [4.938, 6.877, 12.866], [8.537, 1.519, 5.379], [8.112, 7.9, 6.046], [5.745, 7.101, 8.804], [7.882, 7.853, 7.667], [10.353, 6.924, 7.915], [9.199, 4.315, 9.894], [9.539, 1.262, 9.676], [0.157, 7.446, 9.465], [8.5, 1.129, 17.15], [8.315, 5.145, 11.004], [0.57, 6.031, 10.219], [7.291, 6.694, 8.656], [4.309, 4.074, 6.952], [3.81, 0.064, 11.2], [4.052, 0.919, 16.552], [3.362, 9.729, 8.461], [4.557, 2.524, 7.264], [8.149, 4.062, 5.654], [8.451, 0.153, 7.528], [8.473, 1.536, 8.396], [9.61, 8.359, 10.291], [3.427, 0.346, 9.654], [7.405, 5.312, 7.808], [1.46, 8.39, 9.385], [3.285, 7.091, 8.028], [7.002, 2.208, 8.466], [9.685, 7.836, 5.611], [4.831, 0.689, 12.371], [3.897, 5.936, 12.124], [7.875, 6.47, 10.132], [0.923, 3.265, 10.394], [4.671, 2.352, 16.022], [0.029, 1.838, 13.422], [5.91, 3.58, 12.305], [9.947, 1.231, 17.873], [10.273, 0.323, 14.058], [4.376, 4.826, 8.386], [0.546, 1.693, 10.307], [8.807, 8.192, 13.519], [4.406, 4.32, 12.262], [0.285, 4.528, 9.604], [0.984, 4.418, 8.143], [5.596, 2.049, 11.84], [4.052, 5.067, 15.406], [9.368, 2.627, 7.636], [6.97, 4.283, 11.302], [7.318, 6.586, 5.481], [1.026, 5.926, 5.886], [5.529, 4.662, 6.026], [1.238, 9.765, 21.443], [3.826, 6.305, 23.798], [6.313, 1.059, 25.557], [3.826, 9.804, 23.8], [6.701, 2.85, 21.468], [6.356, 6.305, 23.6], [1.108, 6.301, 23.622], [5.252, 4.517, 21.94], [6.312, 4.556, 25.555], [3.514, 1.051, 25.618], [5.213, 1.088, 21.929], [8.753, 8.053, 25.621], [1.068, 4.552, 25.578], [6.313, 8.061, 25.55], [9.083, 2.798, 23.806], [0.166, 2.671, 19.999], [6.543, 9.74, 21.564], [0.433, 5.886, 17.09], [5.29, 8.036, 21.958], [10.498, 4.509, 21.918], [2.365, 6.376, 17.112], [6.355, 9.812, 23.596], [2.365, 6.302, 25.201], [8.048, 6.069, 19.732], [1.42, 6.346, 21.516], [9.39, 4.548, 20.183], [10.2, 1.05, 24.101], [9.258, 1.171, 20.056], [7.606, 9.803, 25.185], [5.427, 6.133, 19.996], [1.11, 9.803, 23.62], [2.508, 1.052, 21.751], [8.111, 2.976, 19.879], [2.365, 2.8, 25.201], [10.315, 4.362, 18.165], [10.198, 4.55, 24.103], [7.73, 0.912, 21.376], [7.606, 6.303, 25.188], [2.365, 9.802, 25.202], [9.082, 9.801, 23.804], [10.442, 8.044, 21.919], [2.424, 8.107, 21.692], [6.358, 2.801, 23.598], [1.45, 2.753, 21.57], [5.394, 9.903, 19.956], [0.55, 8.185, 15.192], [7.606, 2.799, 25.187], [3.513, 8.052, 25.617], [4.944, 4.554, 24.082], [3.975, 4.561, 20.255], [6.731, 6.291, 21.494], [1.11, 2.796, 23.619], [3.828, 2.803, 23.802], [9.258, 7.895, 19.787], [3.96, 1.003, 20.232], [2.547, 4.457, 21.747], [4.943, 8.056, 24.079], [4.945, 1.054, 24.081], [7.715, 8.393, 18.509], [1.069, 8.054, 25.578], [8.752, 4.549, 25.619], [7.055, 4.785, 16.921], [10.199, 8.052, 24.103], [7.817, 4.579, 21.763], [4.339, 4.658, 18.032], [4.552, 1.028, 18.123], [1.069, 1.054, 25.578], [8.755, 1.049, 25.62], [0.084, 6.318, 20.001], [9.083, 6.302, 23.809], [3.512, 4.554, 25.616], [10.137, 9.783, 19.96], [2.11, 3.926, 16.576], [7.778, 8.151, 21.278], [9.305, 2.809, 13.604], [6.096, 2.944, 17.743], [10.42, 1.048, 21.912], [9.42, 9.527, 12.094], [1.245, 2.508, 17.969], [0.277, 1.214, 11.851], [9.962, 7.463, 17.738], [6.343, 3.685, 13.841], [6.172, 9.74, 17.744], [6.872, 7.792, 15.862], [7.975, 2.437, 16.39], [8.176, 10.294, 16.305], [4.848, 10.143, 15.954], [2.38, 5.837, 12.789], [5.384, 2.876, 19.925], [5.389, 8.48, 14.213], [6.433, 6.501, 17.883], [3.413, 3.27, 14.372], [9.141, 5.537, 12.344], [3.932, 8.055, 20.047], [0.383, 6.63, 13.316], [2.791, 6.168, 19.971], [9.896, 5.712, 15.349], [2.769, 2.746, 19.734], [1.427, 2.448, 13.96], [8.174, 4.076, 14.908], [3.214, 8.634, 14.208], [7.502, 0.957, 18.461], [2.435, 0.91, 16.419], [8.977, 8.325, 15.832], [1.875, 9.942, 14.475]]}, "structure_after_r2SCAN": {"cell_angstrom": [10.5, 10.5, 31.0], "elements": "Si Si Si O O Si O Si O O O O O Si O Si O Si O O O Si O O Si O O O O O Si Si Si O Si Si O Si O O O O Si O Si O O O O O Si Si O O O Si Si O O O Si O O Si O O O O O O O O Hf O O O Hf O O O O O O O O O O O Hf Hf O O O O Hf O Hf Hf Hf Hf Hf O O O O Hf O Hf O Hf Hf O O O O Hf O O Hf O Hf Hf Hf O O Hf Hf O Hf Hf O O O O Hf O O O O O O O O O O O O Gd O Ce Gd O O O Gd O O O O O O Gd Ce Ce O Gd Ce O O O O Gd O O O Ce Ce", "tags": "100000100111101010100010000011111100110000011010001111111110111101101000122212212212222111111221112121211212122211211122211221112212212111221221111111111111111111111111111111111", "positions_angstrom": [[3.466, 4.682, 16.591], [4.351, 6.326, 8.962], [2.448, 8.462, 8.114], [2.838, 4.144, 6.273], [7.627, 9.33, 5.416], [5.653, 1.527, 7.863], [4.85, 0.989, 9.136], [7.677, 0.293, 6.11], [6.146, 0.677, 6.544], [5.08, 7.315, 17.553], [2.779, 9.349, 19.393], [3.807, 6.202, 10.474], [6.012, 9.764, 12.501], [7.079, 5.138, 6.216], [0.761, 8.406, 12.284], [1.261, 4.443, 6.523], [1.949, 1.083, 9.521], [0.442, 7.311, 6.464], [3.908, 0.843, 13.391], [1.574, 8.473, 6.73], [0.241, 3.421, 5.722], [9.214, 2.897, 6.038], [5.191, 6.345, 12.697], [8.537, 1.519, 5.379], [8.112, 7.9, 6.046], [5.745, 7.101, 8.804], [7.882, 7.853, 7.667], [10.353, 6.924, 7.915], [9.189, 4.289, 9.774], [9.554, 1.25, 9.657], [0.156, 7.426, 9.458], [8.651, 0.589, 16.622], [8.257, 5.006, 10.917], [0.537, 6.004, 10.247], [7.291, 6.694, 8.656], [4.309, 4.074, 6.952], [3.768, -0.124, 11.09], [4.19, 0.458, 16.136], [3.362, 9.729, 8.461], [4.557, 2.524, 7.264], [8.149, 4.062, 5.654], [8.451, 0.153, 7.528], [8.473, 1.536, 8.396], [9.541, 8.32, 10.198], [3.428, 0.353, 9.593], [7.405, 5.312, 7.808], [1.458, 8.37, 9.387], [3.285, 7.091, 8.028], [7.002, 2.208, 8.466], [9.685, 7.836, 5.611], [4.922, 0.397, 12.172], [3.97, 5.618, 11.99], [7.832, 6.397, 10.147], [0.876, 3.235, 10.423], [4.815, 1.916, 15.705], [0.207, 1.587, 13.239], [5.922, 3.295, 12.03], [10.098, 0.581, 17.363], [10.521, 0.095, 13.93], [4.376, 4.826, 8.386], [0.583, 1.647, 10.226], [8.875, 7.919, 13.356], [4.398, 3.976, 11.935], [0.277, 4.497, 9.59], [0.984, 4.418, 8.143], [5.672, 1.746, 11.61], [4.247, 4.747, 15.173], [9.368, 2.627, 7.636], [6.948, 4.056, 11.052], [7.318, 6.586, 5.481], [1.026, 5.926, 5.886], [5.529, 4.662, 6.026], [1.392, 9.138, 20.962], [3.98, 5.631, 23.308], [6.467, 0.385, 25.067], [3.98, 9.131, 23.31], [6.858, 2.191, 21.015], [6.509, 5.632, 23.11], [1.262, 5.627, 23.131], [5.423, 3.853, 21.49], [6.466, 3.883, 25.064], [3.667, 0.378, 25.128], [5.36, 0.412, 21.465], [8.906, 7.379, 25.13], [1.221, 3.878, 25.087], [6.467, 7.388, 25.06], [9.236, 2.124, 23.316], [0.281, 2.021, 19.535], [6.665, 9.1, 21.094], [0.639, 5.313, 16.879], [5.435, 7.392, 21.483], [10.644, 3.856, 21.433], [2.541, 5.96, 16.929], [6.508, 9.138, 23.106], [2.518, 5.629, 24.711], [8.237, 5.475, 19.301], [1.566, 5.653, 21.048], [9.51, 3.891, 19.727], [10.354, 0.376, 23.61], [9.397, 0.516, 19.56], [7.759, 9.13, 24.695], [5.593, 5.495, 19.575], [1.263, 9.13, 23.13], [2.649, 0.401, 21.291], [8.229, 2.342, 19.397], [2.518, 2.127, 24.71], [10.356, 3.71, 17.696], [10.351, 3.876, 23.613], [7.864, 0.252, 20.849], [7.759, 5.629, 24.697], [2.518, 9.129, 24.711], [9.236, 9.127, 23.314], [10.541, 7.346, 21.389], [2.507, 7.455, 21.21], [6.511, 2.128, 23.108], [1.585, 2.093, 21.099], [5.527, 9.279, 19.484], [0.765, 7.786, 14.814], [7.759, 2.126, 24.697], [3.666, 7.379, 25.127], [5.098, 3.881, 23.591], [4.139, 3.891, 19.865], [6.895, 5.662, 21.044], [1.264, 2.123, 23.128], [3.982, 2.13, 23.312], [9.468, 7.254, 19.418], [4.097, 0.366, 19.786], [2.695, 3.777, 21.328], [5.097, 7.382, 23.589], [5.099, 0.381, 23.59], [7.972, 7.848, 18.023], [1.222, 7.38, 25.088], [8.905, 3.876, 25.128], [7.233, 4.241, 16.529], [10.352, 7.379, 23.613], [7.965, 3.927, 21.274], [4.515, 4.098, 17.704], [4.677, 0.444, 17.705], [1.223, 0.38, 25.088], [8.909, 0.375, 25.129], [0.286, 5.61, 19.468], [9.236, 5.628, 23.318], [3.665, 3.88, 25.126], [10.296, 9.162, 19.501], [2.254, 3.578, 16.274], [7.894, 7.53, 20.782], [9.37, 2.419, 13.23], [6.333, 2.373, 17.38], [10.562, 0.398, 21.432], [9.395, 9.39, 12.057], [1.38, 1.937, 17.512], [0.498, 0.952, 11.699], [10.243, 6.97, 17.428], [6.318, 3.366, 13.577], [6.294, 9.169, 17.29], [7.049, 7.231, 15.554], [8.172, 1.941, 15.92], [8.254, 9.787, 15.741], [4.95, 9.679, 15.496], [2.497, 5.514, 12.717], [5.516, 2.209, 19.522], [5.65, 8.072, 13.875], [6.608, 5.928, 17.506], [3.593, 2.973, 14.116], [9.02, 5.243, 12.324], [4.044, 7.404, 19.573], [0.495, 6.378, 13.105], [2.949, 5.47, 19.571], [10.09, 5.378, 15.123], [2.906, 2.116, 19.304], [1.519, 2.353, 13.76], [8.278, 3.774, 14.515], [3.432, 8.246, 13.631], [7.67, 0.384, 17.951], [2.573, 0.465, 15.998], [9.145, 7.802, 15.699], [2.074, 9.522, 14.059]]}, "run_times": ["melt and quench of 2 cells with the learned potential PET-MAD, 64 runs (177 atoms): 2,506 to 5,642 s each on 4 vCPUs (AMD EPYC, Intel Xeon).", "r²SCAN relaxation in VASP, 128 runs (177 atoms): 2,319 to 20,330 s each on 16 vCPUs (AMD EPYC, Intel Xeon).", "HSE06 single point in VASP, 4 runs (177 atoms): 1,984 to 5,320 s each on 16 vCPUs (AMD EPYC)."]}